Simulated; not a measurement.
{"material": "amorphous Zr₀.₆Ta₀.₄O₂.₂ on 4H-SiC", "family": "amorphous insulators on GaN and silicon carbide", "design": {"channel": "4H-SiC", "host": "Zr", "guest": "Ta", "share": 0.4, "nitrogen": 0}, "what": "one cell of amorphous Zr₀.₆Ta₀.₄O₂.₂", "formula": "Ta12Zr18O66", "method": "Quenched from the melt with the learned potential PET-MAD, which also gave the vibrations, and relaxed with its cell in r²SCAN (our DFT code). The gap with vibrations is from one snapshot, so its difference from the gap at rest is noisy. A gap is at Γ. It passes over one filled level for every 20 anions, and up to as many empty ones that are spread over fewer than ten atoms. The optical permittivity is from r²SCAN in VASP.", "check_against_measurements": {"summary": "Barriers for holes were compared with 18 photoemission values from three groups, mostly of simple oxides on GaN. A change of insulator within one group's values was 0.63 eV off, against 1.03 eV for predicting no change, but among the metal oxides alone it was hardly better than predicting no change. Barriers for electrons failed the same check (1.6 eV off, no better than no change), and oxynitrides, the interface's own dipole and the other properties are unchecked.", "properties": {"barrier for holes": {"bar": "missed, with an error in a change of 0.63 eV, where 0.5 was allowed and predicting no change gives 1.03", "least_change_taken_as_resolved": "0.65 eV"}}, "failed": {"barrier for electrons": "an error in a change of 1.63 eV, against a bar of 0.50 and 1.60 for predicting no change"}}, "known_limit": "Against 12 measured cases on GaN and SiC, ten of this method's conduction edges were within about 0.8 eV, as often high as low. MgO's was about 3 eV too low, and that of an oxide of Al and Ti 1.5 eV too high. So a change in the barrier for electrons between insulators was no better than predicting none.", "caveats": ["By our own rule, a cell is partly crystallised if its cations' strongest Bragg peak is over half a perfect crystal's. Glassy ones have 0.15 to 0.4 of it, and some lie between.", "The hybrid's gaps of these glasses can miss those of real films by about 2 eV either way. Silica's is 9.9 eV against a measured 8.9 (Afanas'ev and Stesmans, 2000), and MgO's barriers on GaN are 2.3 eV for holes and 0.1 for electrons, against a measured 1.2 and 2.8 (Supardan and colleagues, 2019)."], "quench_ps": 14.1, "partly_crystallised": false, "density_g_cm3": 6.335, "optical_permittivity_zz": 4.527, "gap_ev": {"r2scan": 4.238, "hse06": 5.242, "dielectric_dependent_pbe0": 5.736, "dielectric_dependent_pbe0_with_vibrations": 5.431}, "cations": {"Ta": {"anions_around": 6.333, "median_bond_angstrom": 2.004}, "Zr": {"anions_around": 6.333, "median_bond_angstrom": 2.125}}, "largest_force_left_ev_angstrom": 0.052, "structure_from_learned_potential": {"lattice_angstrom": [[10.825, 0.0, 0.0], [0.0, 10.825, 0.0], [0.0, 0.0, 10.825]], "sites_fractional": [["Ta", 0.9536, 0.4118, 0.8178], ["O", 0.5859, 0.5664, 0.3141], ["O", 0.4037, 0.0196, 0.639], ["O", 0.9812, 0.3773, 0.9812], ["Ta", 0.7008, 0.3673, 0.6707], ["Zr", 0.962, 0.5299, 0.0853], ["Zr", 0.4122, 0.3595, 0.4235], ["Zr", 0.4893, 0.5939, 0.6855], ["O", 0.4537, 0.5959, 0.9062], ["O", 0.3554, 0.6682, 0.1259], ["O", 0.8265, 0.1366, 0.0404], ["Zr", 0.5343, 0.894, 0.6231], ["O", 0.8036, 0.4863, 0.3648], ["O", 0.7323, 0.2497, 0.5359], ["O", 0.8528, 0.0812, 0.4114], ["Zr", 0.6348, 0.1399, 0.3905], ["Zr", 0.6892, 0.4159, 0.2411], ["O", 0.6126, 0.9474, 0.7917], ["Ta", 0.8352, 0.6823, 0.7451], ["O", 0.9072, 0.9264, 0.1765], ["O", 0.6503, 0.696, 0.0259], ["O", 0.2295, 0.6686, 0.8391], ["O", 0.9202, 0.9585, 0.6179], ["O", 0.5475, 0.4206, 0.7652], ["O", 0.3199, 0.6075, 0.6216], ["Ta", 0.1675, 0.8156, 0.4059], ["O", 0.5013, 0.2168, 0.5209], ["O", 0.0063, 0.7579, 0.7272], ["Zr", 0.4433, 0.2223, 0.6956], ["Ta", 0.1663, 0.6673, 0.6758], ["Ta", 0.1607, 0.3273, 0.6349], ["O", 0.7621, 0.3997, 0.8495], ["O", 0.1231, 0.9905, 0.7718], ["O", 0.4638, 0.7764, 0.7572], ["Ta", 0.9687, 0.9274, 0.8045], ["Ta", 0.4178, 0.2768, 0.0379], ["O", 0.6583, 0.9816, 0.5135], ["Zr", 0.1437, 0.5205, 0.3584], ["O", 0.4387, 0.881, 0.9976], ["O", 0.8663, 0.0759, 0.8032], ["Zr", 0.8337, 0.8924, 0.4565], ["O", 0.2746, 0.2596, 0.3602], ["O", 0.0944, 0.3046, 0.7946], ["O", 0.4783, 0.0631, 0.312], ["O", 0.3445, 0.7942, 0.3891], ["O", 0.0365, 0.1508, 0.2245], ["Zr", 0.5145, 0.9991, 0.1465], ["O", 0.5606, 0.1532, 0.0327], ["O", 0.7713, 0.4886, 0.0889], ["O", 0.0014, 0.8672, 0.396], ["O", 0.101, 0.4002, 0.4885], ["O", 0.7647, 0.2412, 0.2637], ["Zr", 0.7013, 0.0917, 0.9014], ["O", 0.1174, 0.6478, 0.0448], ["Zr", 0.4428, 0.6835, 0.2866], ["Ta", 0.5618, 0.8092, 0.9086], ["O", 0.1127, 0.6548, 0.4923], ["O", 0.6676, 0.9317, 0.0163], ["O", 0.3378, 0.3736, 0.61], ["O", 0.8139, 0.8255, 0.8401], ["O", 0.5505, 0.8213, 0.2163], ["O", 0.393, 0.2443, 0.8795], ["O", 0.2969, 0.4218, 0.0295], ["O", 0.3324, 0.52, 0.35], ["O", 0.9141, 0.5827, 0.8734], ["Zr", 0.6391, 0.513, 0.9464], ["O", 0.5541, 0.7135, 0.5445], ["Ta", 0.2914, 0.5911, 0.9896], ["Ta", 0.8675, 0.1068, 0.2023], ["Zr", 0.7401, 0.8131, 0.1643], ["O", 0.801, 0.7457, 0.5802], ["Zr", 0.89, 0.1426, 0.5922], ["O", 0.8821, 0.3045, 0.6913], ["O", 0.082, 0.5061, 0.703], ["O", 0.1295, 0.7003, 0.2701], ["Zr", 0.7122, 0.6063, 0.4663], ["O", 0.0438, 0.4544, 0.2238], ["O", 0.66, 0.649, 0.7943], ["Zr", 0.2121, 0.0248, 0.6143], ["O", 0.5903, 0.4701, 0.5499], ["O", 0.2621, 0.1852, 0.6905], ["O", 0.5463, 0.4013, 0.0683], ["O", 0.206, 0.003, 0.4261], ["O", 0.9003, 0.7058, 0.135], ["O", 0.8003, 0.5221, 0.6425], ["Ta", 0.0522, 0.8122, 0.1266], ["O", 0.3339, 0.1476, 0.1263], ["O", 0.2015, 0.8328, 0.5946], ["Zr", 0.2097, 0.1103, 0.2704], ["O", 0.7559, 0.759, 0.346], ["O", 0.6327, 0.2011, 0.7585], ["O", 0.0311, 0.8816, 0.9686], ["O", 0.6999, 0.0101, 0.2394], ["O", 0.5453, 0.3072, 0.3071], ["O", 0.072, 0.1745, 0.5718], ["O", 0.1688, 0.9197, 0.2049]]}, "structure_after_r2scan": {"lattice_angstrom": [[10.664, 0.014, -0.142], [0.014, 11.091, 0.125], [-0.142, 0.125, 10.794]], "sites_fractional": [["Ta", 0.9557, 0.4278, 0.8037], ["O", 0.5922, 0.5484, 0.306], ["O", 0.3883, 0.9833, 0.6319], ["O", 0.0192, 0.3996, 0.9614], ["Ta", 0.6989, 0.3599, 0.6828], ["Zr", 0.9745, 0.53, 0.0805], ["Zr", 0.4316, 0.3578, 0.4431], ["Zr", 0.4975, 0.5908, 0.6865], ["O", 0.4662, 0.626, 0.8973], ["O", 0.36, 0.6565, 0.1372], ["O", 0.8339, 0.1346, 0.0561], ["Zr", 0.4809, 0.8561, 0.5434], ["O", 0.81, 0.4711, 0.3689], ["O", 0.7327, 0.2387, 0.5411], ["O", 0.8396, 0.0705, 0.4194], ["Zr", 0.6412, 0.1399, 0.3988], ["Zr", 0.6961, 0.4008, 0.2389], ["O", 0.5812, 0.9945, 0.8111], ["Ta", 0.8459, 0.6814, 0.7432], ["O", 0.8973, 0.9181, 0.1985], ["O", 0.6663, 0.7015, 0.0184], ["O", 0.2241, 0.6973, 0.8444], ["O", 0.8868, 0.9602, 0.6269], ["O", 0.5661, 0.4415, 0.7833], ["O", 0.3172, 0.6133, 0.6541], ["Ta", 0.1629, 0.8238, 0.4006], ["O", 0.5018, 0.1925, 0.5329], ["O", 0.0008, 0.7826, 0.7419], ["Zr", 0.468, 0.1332, 0.7111], ["Ta", 0.1585, 0.6858, 0.6788], ["Ta", 0.1822, 0.3147, 0.6035], ["O", 0.7764, 0.3872, 0.8582], ["O", 0.1009, 0.0068, 0.7686], ["O", 0.5023, 0.787, 0.7185], ["Ta", 0.9516, 0.9375, 0.8157], ["Ta", 0.4192, 0.2928, 0.0147], ["O", 0.6252, 0.9577, 0.4921], ["Zr", 0.1508, 0.526, 0.3643], ["O", 0.4564, 0.8676, 0.9842], ["O", 0.855, 0.0845, 0.8102], ["Zr", 0.818, 0.8851, 0.4629], ["O", 0.2728, 0.2577, 0.3997], ["O", 0.1174, 0.3605, 0.7505], ["O", 0.4044, 0.0414, 0.2644], ["O", 0.3545, 0.7942, 0.4056], ["O", 0.0422, 0.1359, 0.2367], ["Zr", 0.5136, 0.9815, 0.1377], ["O", 0.5482, 0.1487, 0.0406], ["O", 0.7883, 0.4783, 0.097], ["O", 0.9976, 0.8632, 0.426], ["O", 0.0885, 0.4152, 0.4942], ["O", 0.7754, 0.2356, 0.2725], ["Zr", 0.6988, 0.1041, 0.923], ["O", 0.1189, 0.6629, 0.0451], ["Zr", 0.4516, 0.6693, 0.2993], ["Ta", 0.5865, 0.8188, 0.8851], ["O", 0.1297, 0.6596, 0.4962], ["O", 0.6837, 0.9319, 0.0176], ["O", 0.3415, 0.3895, 0.6016], ["O", 0.7911, 0.8304, 0.825], ["O", 0.5513, 0.8088, 0.2204], ["O", 0.4017, 0.2305, 0.861], ["O", 0.3122, 0.4449, 0.9833], ["O", 0.3414, 0.5139, 0.3613], ["O", 0.8791, 0.5816, 0.8933], ["Zr", 0.6658, 0.5215, 0.9434], ["O", 0.5445, 0.6774, 0.5101], ["Ta", 0.31, 0.6116, 0.9788], ["Ta", 0.8742, 0.0962, 0.2193], ["Zr", 0.7405, 0.8018, 0.1638], ["O", 0.802, 0.7307, 0.5754], ["Zr", 0.8876, 0.1416, 0.6021], ["O", 0.8871, 0.3033, 0.6947], ["O", 0.0177, 0.5718, 0.7099], ["O", 0.1211, 0.6984, 0.2785], ["Zr", 0.7216, 0.5895, 0.4629], ["O", 0.062, 0.4572, 0.2219], ["O", 0.6667, 0.6524, 0.7899], ["Zr", 0.1973, 0.0254, 0.6118], ["O", 0.5892, 0.4476, 0.5509], ["O", 0.2821, 0.1742, 0.6694], ["O", 0.5601, 0.4015, 0.059], ["O", 0.2058, 0.002, 0.4252], ["O", 0.9028, 0.6995, 0.1399], ["O", 0.7935, 0.5163, 0.6525], ["Ta", 0.0501, 0.8042, 0.1283], ["O", 0.3091, 0.224, 0.1244], ["O", 0.1966, 0.8386, 0.599], ["Zr", 0.2347, 0.1273, 0.2788], ["O", 0.7583, 0.7462, 0.3485], ["O", 0.6379, 0.2143, 0.7678], ["O", 0.0124, 0.8945, 0.9795], ["O", 0.6761, 0.0179, 0.247], ["O", 0.5512, 0.2903, 0.3159], ["O", 0.0679, 0.1699, 0.5631], ["O", 0.1628, 0.9042, 0.2198]]}, "run_times": ["r²SCAN and HSE06 on the channel's crystal in our DFT code (8 atoms): 8 s on 16 vCPUs (Intel Xeon).", "melt, quench and vibrations of the glass with PET-MAD, 6 runs (96 atoms): 2,016 to 2,925 s each on 4 vCPUs (AMD EPYC).", "r²SCAN relaxation of the glass in our DFT code, 6 runs (96 atoms): 234 to 653 s each on 16 vCPUs (AMD EPYC, Intel Xeon).", "levels of the glass in our DFT code, once with HSE06 and twice with dielectric-dependent PBE0, 6 runs (96 atoms): 194 to 673 s each on 16 vCPUs (AMD EPYC, Intel Xeon).", "melt and quench of the insulator on the channel with PET-MAD, 10 runs (276 atoms): 805 to 3,908 s each on 16 vCPUs (AMD EPYC, Intel Xeon).", "r²SCAN relaxation of the stack in our DFT code, 10 runs (372 atoms): 192 to 626 s each on 16 vCPUs (AMD EPYC, Intel Xeon)."]}